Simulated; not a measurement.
{"formula": "CeGdAl2O6", "space_group": "Imm2", "property": "Bader charges", "method": {"name": "r²SCAN+U (U = 1 eV on Ce), with Bader's analysis of the density", "program": "our DFT code", "known_error": "In our tests on over 100 crystals, our DFT code's and VASP's mean charges of an element differed by 0.01 e in the median, and by about 0.3 e at most, in perchlorates, where our DFT code's match a calculation with all the electrons."}, "notes": ["A Bader charge is not an oxidation state: in a salt it's usually smaller, and in an alloy it also counts how the atoms share the space.", "Our own script averages the atoms' charges, and gives any maximum of the density on a bond between two like atoms of a non-metal or metalloid to those atoms.", "The remaining notes are on the crystal's structure and ground state.", "In our tests on UO₂, CeO₂ and CeF₃, the gap in r²SCAN+U was about 1 to 3 eV too narrow (against the measured gaps in Chen and Kaltsoyannis, J. Phys. Chem. C 126, 11426, 2022; Lukens et al., Chemical Science, 2023; and Itoh et al., Journal of Luminescence, 2009).", "r²SCAN+U can choose the wrong magnetic order, or give one to a crystal that really has none."], "caution": "The crystal's structure or ground state is in some doubt; see the notes after the results.", "values": {"mean_charges_e": {"Ce": 2.13, "Gd": 2.16, "Al": 2.59, "O": -1.58}, "mean_basin_volumes_Å3": {"Ce": 15.8, "Gd": 13.9, "Al": 3.1, "O": 11.6}}, "structure": {"cell": {"a": 5.298, "b": 7.481, "c": 5.322}, "sites": [["Ce", "2a", 0, 0, 0], ["Gd", "2b", 0, 0.5, 0.0111], ["Al", "4d", 0, 0.2499, 0.5016], ["O", "2a", 0, 0, 0.4431], ["O", "2b", 0, 0.5, 0.5738], ["O", "8e", 0.2448, 0.2849, 0.2455]], "relaxed_in": "r²SCAN+U (U = 1 eV on Ce)", "starting_structure": "a guess, made by putting other elements into another crystal's structure, and relaxing or resizing it with learned potentials"}, "ground_state": {"method": "r²SCAN+U", "program": "our DFT code", "energy_above_hull_meV_per_atom": 11, "magnetic_order": "ferrimagnetic", "kind_of_order_is_decided_in_this_method": false}, "notes_on_the_results": {"notes": ["The remaining notes are on the crystal's structure and ground state.", "The magnetic order is undecided, since the lowest states are too close to rank with confidence."]}, "run_times": {"this_property": ["Our DFT code, r²SCAN+U single point with Bader charges (10 atoms, 384 k-points, spin-polarised): 69 s on 16 vCPUs (Intel Xeon)."]}}